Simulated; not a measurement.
{"material": "amorphous Ti₅₁Nb₃₉Si₁₀ oxide", "family": "optical oxide films and glasses", "design": {"base": "Ti", "second": "Si", "second_percent": 10, "third": "Nb", "third_percent": 39, "fourth": null, "fourth_percent": 0}, "nominal_atomic_percent": {"Nb": 12.21, "O": 68.7, "Si": 3.13, "Ti": 15.96}, "method": "One cell of this glass, which learned potentials quenched from the melt and DFT then relaxed. One cell's values scatter about the glass's. Springs kept the hot anions from pairing. So fast a quench leaves more disorder than a real glass has, and the composition may really crystallise or unmix. VASP then calculated the cells in r²SCAN+rVV10 at one k-point, without spin. A cell counts as relaxed if no force is over 0.15 eV/Å. A learned potential proposes how the ions follow a strain or a field, and directions in which it slides are pinned. That can leave one cell's modulus a fifth too high. The moduli are Voigt's averages, an upper bound. Neighbours are counted within 1.32 times the cation's usual distance to its three nearest anions, and their means are over the cations. The mean bond length averages each kind of bond's median. The formation energy is from the elements' crystals and molecules, whose runs had their own cutoff and k-meshes, with no correction. The electrons' responses are plain r²SCAN's. The spectrum is of independent electrons on a finer mesh, with the empty bands raised by HSE06's shift. Tauc's line is fitted where α is 30,000 to 200,000 per cm, and no gap is given where it ends well below the cells' lowest transitions. The index is at 633 nm, from ε∞ in a finite field, with that spectrum's dispersion.", "check_against_measurements": {"summary": "Against measurements on dense films and bulk glasses of oxides and oxynitrides, this method's mean error, and its root-mean-square error in a change, were: density 1% low and 5% (45 cases); Young's modulus 18% low and 21% (29 cases); index 1% high and 3% (34 cases); dielectric constant κ 3% low and 37% (76 cases); Tauc gap 13% low and 23% (31 cases, and 1 with no value). Over amorphous materials of all sorts, they were 1% high and 2% for 50 bond lengths, and 1% high and 13% for 53 coordination numbers. No formation energy or thermal conductivity was compared.", "properties": {"density": {"bar": "met", "least_change_taken_as_resolved": "12%"}, "Young's modulus": {"bar": "missed, with an error in a change of 21% (23% among films), against a bar of 11% and 64% for predicting no change", "least_change_taken_as_resolved": "26%"}, "refractive index": {"bar": "missed, with an error in a change of 4.1% among films, against a bar of 3.5% and 19% for predicting no change", "least_change_taken_as_resolved": "7%"}, "dielectric constant κ": {"bar": "missed, with an error in a change of 37% (45% among films), against a bar of 15% and 90% for predicting no change", "least_change_taken_as_resolved": "57%"}, "Tauc gap": {"bar": "missed, with an error in a change of 23%, against a bar of 9% and 39% for predicting no change", "least_change_taken_as_resolved": "26%"}, "mean bond length": {"bar": "missed, with an error in a change of 2.7% among films, against a bar of 2% and 22% for predicting no change", "least_change_taken_as_resolved": "4%"}, "mean coordination number": {"bar": "missed, with an error in a change of 13% (15% among films), against a bar of 10% and 69% for predicting no change", "least_change_taken_as_resolved": "17%"}}}, "atoms_in_the_cell": {"Nb": 12, "O": 68, "Si": 3, "Ti": 16}, "density_g_per_cm3": 3.831, "youngs_modulus_gpa": 84.258, "mean_coordination": 5.387, "mean_bond_length_angstrom": 1.916, "formation_energy_ev_per_atom": -3.056, "static_dielectric_constant": 23.084, "refractive_index": 2.181, "tauc_gap_ev": 4.145, "bulk_modulus_gpa": 67.515, "shear_modulus_gpa": 32.608, "electronic_dielectric_constant": 4.5, "hse06_gap_between_levels_at_gamma_ev": 4.242, "failures": [], "structure_from_the_learned_potential": {"cubic_cell_side_angstrom": 10.963, "positions_angstrom": {"Nb": [[9.237, 6.992, 10.729], [10.819, 9.559, 10.189], [5.319, 4.111, 3.578], [3.016, 6.506, 5.87], [5.84, 8.483, 10.521], [4.767, 4.481, 8.488], [6.276, 2.245, 6.705], [0.491, 9.623, 2.854], [10.533, 6.071, 2.858], [6.502, 7.048, 4.62], [4.451, 10.541, 6.346], [0.39, 3.068, 1.719]], "O": [[2.5, 7.964, 6.918], [9.448, 9.775, 2.722], [9.876, 4.361, 2.006], [7.467, 0.657, 10.535], [3.061, 0.976, 3.724], [9.053, 2.736, 8.999], [2.478, 0.311, 6.259], [5.552, 9.238, 6.94], [3.422, 10.168, 8.245], [7.171, 1.479, 2.03], [10.111, 0.247, 9.769], [6.775, 9.551, 1.026], [7.478, 7.458, 6.256], [6.108, 5.748, 8.071], [4.441, 7.901, 9.026], [9.15, 8.934, 0.228], [5.934, 4.801, 10.491], [7.049, 8.214, 9.092], [1.211, 3.915, 8.343], [5.615, 0.794, 5.58], [0.451, 10.04, 0.939], [5.008, 6.972, 5.828], [4.736, 2.654, 2.563], [6.824, 4.335, 2.151], [5.424, 6.277, 3.048], [0.538, 10.764, 4.294], [3.512, 5.486, 7.546], [2.281, 2.46, 1.344], [2.41, 9.676, 2.641], [9.945, 1.889, 1.188], [3.403, 3.834, 9.945], [7.211, 5.328, 4.577], [2.849, 7.171, 4.116], [3.726, 4.794, 4.345], [10.209, 3.592, 6.166], [2.462, 6.973, 1.417], [7.229, 7.07, 0.467], [2.006, 2.817, 5.707], [0.63, 2.341, 3.402], [5.996, 3.108, 4.941], [2.473, 1.277, 9.207], [0.333, 7.8, 3.296], [9.823, 5.653, 4.464], [4.952, 10.183, 10.419], [0.793, 3.877, 10.912], [0.064, 6.61, 0.586], [8.691, 5.561, 9.658], [4.842, 10.78, 2.213], [9.072, 7.005, 1.985], [4.615, 3.277, 7.08], [1.74, 8.393, 10.301], [8.054, 3.228, 0.19], [7.899, 1.12, 7.044], [1.986, 5.95, 9.852], [4.099, 4.833, 1.575], [5.151, 0.939, 7.954], [7.864, 3.529, 6.624], [0.924, 9.792, 8.492], [0.02, 1.311, 7.268], [4.154, 9.744, 4.621], [1.365, 5.597, 5.87], [4.801, 7.271, 0.531], [1.277, 5.027, 2.719], [10.203, 7.825, 9.369], [7.158, 8.396, 3.535], [6.393, 3.12, 8.646], [8.645, 2.969, 3.899], [4.848, 1.67, 10.958]], "Si": [[3.666, 10.489, 3.251], [1.597, 6.951, 0.087], [1.817, 4.32, 9.764]], "Ti": [[1.635, 1.337, 4.675], [8.946, 1.528, 10.49], [8.69, 4.233, 5.106], [2.945, 5.899, 2.805], [1.524, 0.439, 7.858], [7.543, 4.107, 9.689], [4.194, 0.664, 9.43], [3.88, 3.014, 0.959], [6.233, 7.558, 7.55], [2.78, 8.524, 8.638], [8.211, 8.757, 2.021], [6.076, 0.416, 0.995], [5.837, 5.867, 1.089], [0.999, 3.969, 6.554], [9.31, 2.19, 7.286], [8.135, 3.013, 2.1]]}}, "structure_relaxed_by_dft": {"cubic_cell_side_angstrom": 10.979, "positions_angstrom": {"Nb": [[9.254, 7.002, 10.743], [10.827, 9.578, 10.207], [5.334, 4.111, 3.584], [3.022, 6.525, 5.878], [5.853, 8.499, 10.555], [4.771, 4.484, 8.506], [6.272, 2.256, 6.721], [0.515, 9.621, 2.851], [10.55, 6.083, 2.855], [6.497, 7.073, 4.621], [4.452, 10.561, 6.371], [0.395, 3.092, 1.729]], "O": [[2.521, 7.991, 6.933], [9.483, 9.766, 2.719], [9.884, 4.376, 1.989], [7.467, 0.676, 10.541], [3.058, 0.975, 3.731], [9.063, 2.744, 9.011], [2.484, 0.32, 6.274], [5.552, 9.251, 6.964], [3.431, 10.191, 8.262], [7.193, 1.491, 2.021], [10.111, 0.249, 9.788], [6.784, 9.572, 1.026], [7.468, 7.464, 6.26], [6.116, 5.752, 8.079], [4.442, 7.915, 9.057], [9.16, 8.942, 0.226], [5.947, 4.809, 10.51], [7.047, 8.21, 9.119], [1.234, 3.894, 8.341], [5.618, 0.805, 5.595], [0.465, 10.052, 0.931], [5.001, 6.986, 5.836], [4.772, 2.652, 2.565], [6.842, 4.354, 2.153], [5.434, 6.283, 3.053], [0.571, 10.758, 4.296], [3.53, 5.493, 7.536], [2.3, 2.483, 1.373], [2.432, 9.681, 2.625], [9.955, 1.908, 1.191], [3.408, 3.832, 9.967], [7.213, 5.346, 4.586], [2.864, 7.165, 4.113], [3.732, 4.791, 4.337], [10.21, 3.591, 6.175], [2.471, 6.967, 1.413], [7.245, 7.089, 0.484], [1.997, 2.825, 5.709], [0.62, 2.341, 3.408], [6.005, 3.135, 4.967], [2.468, 1.289, 9.223], [0.361, 7.795, 3.29], [9.845, 5.653, 4.466], [4.979, 10.216, 10.431], [0.787, 3.841, 10.916], [0.065, 6.623, 0.595], [8.697, 5.575, 9.679], [4.854, 10.81, 2.216], [9.088, 7.019, 1.989], [4.604, 3.275, 7.096], [1.741, 8.388, 10.313], [8.055, 3.246, 0.187], [7.895, 1.121, 7.079], [1.977, 5.929, 9.877], [4.118, 4.841, 1.575], [5.158, 0.942, 7.974], [7.863, 3.531, 6.649], [0.943, 9.822, 8.525], [0.015, 1.311, 7.262], [4.166, 9.766, 4.636], [1.376, 5.602, 5.865], [4.816, 7.272, 0.535], [1.274, 5.019, 2.709], [10.225, 7.836, 9.383], [7.163, 8.419, 3.542], [6.384, 3.126, 8.662], [8.645, 3.008, 3.908], [4.857, 1.679, 10.975]], "Si": [[3.678, 10.505, 3.259], [1.6, 6.948, 0.085], [1.819, 4.299, 9.773]], "Ti": [[1.626, 1.337, 4.678], [8.959, 1.541, 10.51], [8.688, 4.259, 5.125], [2.95, 5.893, 2.801], [1.521, 0.454, 7.868], [7.56, 4.109, 9.689], [4.196, 0.668, 9.447], [3.898, 3.021, 0.966], [6.232, 7.566, 7.565], [2.787, 8.547, 8.656], [8.223, 8.77, 2.029], [6.086, 0.424, 0.988], [5.86, 5.868, 1.098], [0.986, 3.976, 6.553], [9.313, 2.184, 7.294], [8.157, 3.02, 2.098]]}}, "run_times": ["melt and quench on the learned potential PET-MAD-S 1.6 (with VASP's single points, to correct its pressure), 6 runs (96 to 99 atoms): 4,321 to 8,612 s each on 4 vCPUs (AMD EPYC, Intel Xeon).", "r²SCAN+rVV10 relaxation in VASP, 6 runs (96 to 99 atoms): 381 to 1,239 s each on 16 vCPUs (AMD EPYC, Intel Xeon).", "r²SCAN response to a field in VASP, 4 runs (96 to 99 atoms): 1,202 to 3,425 s each on 16 vCPUs (AMD EPYC, Intel Xeon).", "r²SCAN+rVV10 force constants in VASP, 4 runs (96 to 99 atoms): 835 to 1,593 s each on 16 vCPUs (AMD EPYC, Intel Xeon).", "r²SCAN+rVV10 elastic constants in VASP, 6 runs (96 to 99 atoms): 933 to 2,121 s each on 16 vCPUs (AMD EPYC, Intel Xeon).", "HSE06 levels in VASP, 4 runs (96 to 99 atoms): 212 to 252 s each on 16 vCPUs (AMD EPYC, Intel Xeon).", "r²SCAN optical spectrum in VASP, 4 runs (96 to 99 atoms): 545 to 1,225 s each on 16 vCPUs (AMD EPYC, Intel Xeon).", "r²SCAN response to a field in VASP (again, by damped steps, as the Born charges had missed their sum rule) (99 atoms): 2,941 s on 16 vCPUs (Intel Xeon)."]}